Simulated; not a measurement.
{"material": "amorphous SiO₂/largely crystalline HfO₂ with an oxide layer of 50% Ga and 50% In, at 10.9×10¹⁴ cations/cm²", "family": "thinner and thicker dipole layers between amorphous silica and largely crystalline hafnia", "design": {"dopant": "In", "codopant": "Ga", "share": 50, "cations": 12}, "added_cations_1e14_per_cm2": {"Ga": 5.44, "In": 5.44}, "method": "Learned potentials made this structure. NEP89 quenched the two films, and PET-MAD relaxed them, and then, with every mass set to 25 u, melted the middle of the stack at 5000 K, held it at 3200 K for 4.5 ps, cooled it to 1400 K in 9 ps and then to 100 K, and relaxed it. r²SCAN at 500 eV (PAW, Γ point, dipole correction) then relaxed it for up to 12 steps, towards 0.12 eV/Å. Atoms tagged 0 stayed where the potentials put them, and those tagged 2 moved as one body. The undoped stacks' and crystalline oxides' values were calculated beforehand in the DFT code, with the same PAW files. A threshold shift is the vacuum step of a blank, which is the same stack with a layer of HfO₂, less this stack's. The blank's layer has as many cations as this one. What HSE06 adds to the blank is taken from a blank with eight. No cell was tested for whether bonds still join the silica to the hafnia.", "check_against_measurements": "At this dose the method failed its check. With La, Al and Y, mean shifts from the blank were 0.37 V off, where predicting no shift gives 0.29, though the three came out in the measured order. From the stack with no layer, which wasn't the check's zero, they were 0.20 V off. The measured values were interpolated or scaled from other doses, and the other elements and quantities are unchecked at this one. No measured shift was compared for Ga. No measured shift was compared for In.", "limits": "There is no silicon channel, gate metal or fixed charge, and the layer was put at the interface by hand. The potentials have no explicit long-range electrostatics. PET-MAD's energies favour large dipoles more than r²SCAN's do, so it probably exaggerates differences between layers. The slab's free faces can set its gap. The melt's height is fixed by an assumed volume for each oxide, which the added thickness mostly repeats.", "note": "This is one small glass. Its step scatters from glass to glass by 0.6 to 1.2 V, depending on the layer, so only the mean of many is a prediction. A state's shares are as the DFT code divides it among the atoms, and another division would give other shares.", "zero_of_the_shifts": "The blank only adds HfO₂ to HfO₂, which should shift nothing, yet its vacuum step lies 0.41 ± 0.05 V from that of the stack with no layer, for an unknown cause. So the zero of these shifts is unsure by about that much, and those from the blank were mostly more negative than the measured ones. This layer's mean shift is negative from the blank and positive from the stack with no layer, so the calculation doesn't show which way it moves a threshold.", "threshold_shift_of_all_cells_V": {"mean": -0.045, "standard_error": 0.074, "cells": 126, "mean_from_the_stack_with_no_layer": 0.359}, "r2SCAN": {"vacuum_step_hafnia_less_silica_eV": -2.273, "slab_gap_eV": 3.014, "highest_filled_state_shares": {"O": 0.95, "Si": 0.03, "Hf": 0.0, "Ga": 0.0, "In": 0.02}, "lowest_empty_state_shares": {"O": 0.57, "Si": 0.03, "Hf": 0.07, "Ga": 0.1, "In": 0.23}, "threshold_shift_V": 0.617, "largest_force_left_eV_per_angstrom": 0.321, "dopants": {"Ga": {"effective_coordination_number": 4.05, "oxygen_bond_angstrom": 1.865, "share_of_its_oxygens_on_Si": 0.32, "share_of_its_oxygens_on_Hf": 0.73}, "In": {"effective_coordination_number": 4.68, "oxygen_bond_angstrom": 2.114, "share_of_its_oxygens_on_Si": 0.48, "share_of_its_oxygens_on_Hf": 0.56}}, "Si_O_Si_bridges": 39, "oxygens_on_one_Si": 18, "O_O_bonds": 0}, "structure_from_the_learned_potentials": {"cell_angstrom": [10.5, 10.5, 30.0], "elements": "O Si O O Si O O O O O O O Si Si O O Si Si O O Si O O O O O O Si Si O Si Si O Si Si Si O Si O O O Si Si O O O O O Si Si O O Si Si O O O O O O Si O O O O Si O O O O Si O O O O Hf O O Hf O O O O O O O Hf O O O O O O Hf O O O O Hf O O O Hf Hf O O Hf Hf O O O O O O O O Hf O Hf O Hf Hf O Hf O Hf O Hf O Hf Hf O Hf O O Hf O Hf Hf O O Hf O Hf Ga In O O O In Ga O O O O In O In Ga O Ga O In Ga O O O O O O Ga In O O", "tags": "111010100010011100000100100111111011000101011111000100100001010010110010122222112211112221212122112212111122211111121222122221212111212122211211111111111111111111111111111111", "positions_angstrom": [[2.452, 5.107, 10.388], [3.172, 5.412, 13.954], [9.829, 5.131, 14.254], [10.174, 3.996, 5.342], [4.713, 2.109, 11.227], [6.128, 1.006, 5.82], [5.599, 1.165, 10.269], [4.032, 7.667, 8.443], [0.287, 7.834, 7.658], [8.171, 8.088, 8.007], [4.54, 8.885, 13.941], [9.475, 1.37, 5.733], [5.433, 10.312, 6.714], [3.752, 4.468, 9.689], [9.956, 8.874, 9.97], [10.41, 1.043, 10.485], [9.619, 8.668, 8.407], [2.504, 10.096, 6.975], [2.319, 4.42, 5.72], [2.261, 8.677, 6.173], [0.765, 8.012, 6.113], [7.001, 6.974, 10.104], [1.303, 0.606, 6.603], [10.314, 9.224, 5.502], [0.336, 6.196, 11.514], [5.412, 8.695, 6.396], [7.575, 3.194, 5.644], [1.906, 6.357, 11.266], [5.883, 7.978, 13.638], [5.073, 5.278, 10.298], [8.534, 9.698, 13.618], [9.348, 2.252, 10.457], [9.913, 3.749, 9.908], [4.936, 7.294, 7.139], [6.221, 6.061, 11.209], [8.978, 4.472, 15.426], [6.409, 2.52, 7.946], [6.594, 1.3, 9.007], [6.242, 6.45, 7.586], [3.807, 2.953, 10.197], [8.523, 5.543, 8.566], [10.428, 9.99, 11.093], [10.264, 0.127, 6.387], [8.042, 1.645, 9.702], [8.09, 3.27, 14.675], [2.489, 4.026, 13.596], [7.335, 5.187, 12.029], [7.191, 8.845, 13.321], [9.132, 2.937, 6.05], [0.816, 5.0, 5.974], [6.099, 10.469, 8.197], [2.194, 7.634, 10.306], [6.217, 2.586, 6.321], [9.75, 4.507, 8.439], [5.564, 7.028, 12.352], [9.269, 3.171, 7.654], [0.504, 5.069, 7.572], [4.152, 6.164, 6.262], [0.719, 6.55, 5.41], [4.137, 9.262, 10.675], [3.755, 4.588, 6.493], [6.378, 6.715, 17.881], [2.544, 9.824, 8.568], [3.454, 4.271, 8.057], [1.313, 9.745, 11.792], [7.463, 6.754, 8.579], [3.672, 1.386, 12.279], [9.132, 2.805, 12.024], [3.888, 0.28, 6.573], [4.923, 3.544, 5.994], [3.234, 8.629, 9.525], [9.679, 10.195, 7.849], [1.224, 7.553, 20.808], [2.62, 2.413, 22.638], [10.395, 2.405, 22.833], [4.025, 7.654, 23.128], [2.653, 0.656, 24.589], [7.904, 0.657, 24.59], [5.126, 6.037, 16.24], [1.661, 8.648, 16.258], [10.388, 5.901, 22.837], [7.898, 4.156, 24.604], [4.682, 2.337, 14.791], [2.615, 0.098, 14.389], [4.036, 5.842, 19.071], [6.136, 9.421, 18.976], [9.272, 4.152, 23.129], [2.649, 4.153, 24.599], [0.214, 0.65, 24.648], [8.974, 5.887, 18.931], [2.612, 5.899, 22.641], [8.926, 9.398, 19.167], [7.862, 5.899, 22.643], [7.702, 5.863, 20.576], [7.871, 2.415, 22.643], [10.395, 9.4, 22.829], [6.44, 0.939, 20.346], [3.781, 7.674, 20.942], [1.362, 2.404, 24.221], [7.901, 7.652, 24.594], [1.264, 4.278, 20.298], [5.46, 7.659, 24.658], [4.958, 7.741, 19.137], [10.232, 0.602, 19.25], [1.401, 6.458, 18.484], [8.945, 4.18, 21.008], [4.025, 4.156, 23.128], [6.613, 2.407, 24.225], [5.141, 9.404, 22.837], [9.621, 7.75, 17.252], [10.243, 0.317, 17.12], [2.516, 2.467, 16.097], [8.998, 7.575, 20.975], [5.044, 4.076, 17.214], [1.21, 0.746, 20.714], [0.21, 7.653, 24.653], [2.684, 2.085, 14.045], [5.464, 0.656, 24.651], [9.276, 7.65, 23.125], [5.458, 4.156, 24.657], [7.526, 9.445, 20.501], [4.03, 0.658, 23.125], [2.649, 7.652, 24.596], [6.608, 5.905, 24.228], [5.146, 2.408, 22.836], [7.736, 2.46, 20.561], [5.138, 5.907, 22.842], [2.286, 9.396, 20.584], [2.619, 9.403, 22.64], [2.484, 5.928, 20.463], [10.286, 7.727, 19.315], [4.071, 7.679, 17.072], [1.361, 9.4, 24.221], [6.491, 7.49, 20.546], [7.871, 9.403, 22.641], [2.37, 2.47, 20.43], [0.207, 4.151, 24.655], [9.282, 0.652, 23.123], [6.611, 9.404, 24.223], [3.717, 0.634, 20.936], [0.911, 9.376, 19.067], [1.357, 5.9, 24.225], [4.549, 0.626, 17.107], [4.808, 0.489, 19.162], [9.243, 2.006, 13.703], [6.14, 3.507, 13.863], [3.723, 4.14, 20.98], [2.949, 6.003, 15.534], [9.492, 8.954, 14.674], [3.23, 9.758, 12.436], [4.836, 4.145, 19.186], [2.747, 6.444, 12.746], [3.956, 2.45, 19.027], [8.941, 0.669, 21.0], [7.811, 5.369, 16.116], [3.632, 9.572, 15.833], [8.135, 0.676, 14.15], [10.172, 4.039, 18.908], [4.282, 2.45, 16.607], [6.52, 4.163, 20.024], [8.14, 6.68, 17.311], [8.892, 2.303, 18.978], [9.388, 5.03, 12.225], [10.354, 9.177, 16.216], [9.233, 9.952, 12.187], [1.003, 2.274, 18.689], [9.931, 3.897, 16.684], [3.597, 9.36, 19.047], [5.75, 3.014, 12.016], [6.126, 7.245, 15.071], [2.209, 7.052, 16.938], [0.553, 2.096, 16.467], [0.458, 2.034, 14.348], [4.8, 5.129, 14.318]]}, "structure_after_r2SCAN": {"cell_angstrom": [10.5, 10.5, 30.0], "elements": "O Si O O Si O O O O O O O Si Si O O Si Si O O Si O O O O O O Si Si O Si Si O Si Si Si O Si O O O Si Si O O O O O Si Si O O Si Si O O O O O O Si O O O O Si O O O O Si O O O O Hf O O Hf O O O O O O O Hf O O O O O O Hf O O O O Hf O O O Hf Hf O O Hf Hf O O O O O O O O Hf O Hf O Hf Hf O Hf O Hf O Hf O Hf Hf O Hf O O Hf O Hf Hf O O Hf O Hf Ga In O O O In Ga O O O O In O In Ga O Ga O In Ga O O O O O O Ga In O O", "tags": "111010100010011100000100100111111011000101011111000100100001010010110010122222112211112221212122112212111122211111121222122221212111212122211211111111111111111111111111111111", "positions_angstrom": [[2.309, 5.137, 10.288], [2.782, 5.456, 13.684], [9.52, 5.244, 14.046], [10.174, 3.996, 5.342], [4.591, 2.046, 11.13], [6.128, 1.006, 5.82], [5.519, 1.137, 10.19], [4.032, 7.667, 8.443], [0.287, 7.834, 7.658], [8.171, 8.088, 8.007], [4.179, 8.708, 13.906], [9.475, 1.37, 5.733], [5.433, 10.312, 6.714], [3.636, 4.481, 9.669], [9.873, 8.855, 9.973], [10.427, 1.048, 10.468], [9.619, 8.668, 8.407], [2.504, 10.096, 6.975], [2.319, 4.42, 5.72], [2.261, 8.677, 6.173], [0.765, 8.012, 6.113], [6.972, 6.931, 10.113], [1.303, 0.606, 6.603], [10.314, 9.224, 5.502], [0.068, 6.197, 11.207], [5.412, 8.695, 6.396], [7.575, 3.194, 5.644], [1.647, 6.4, 11.056], [5.605, 7.978, 13.596], [4.938, 5.303, 10.278], [8.191, 9.727, 13.355], [9.336, 2.231, 10.37], [9.923, 3.73, 9.884], [4.936, 7.294, 7.139], [6.072, 6.077, 11.168], [8.639, 4.494, 15.136], [6.409, 2.52, 7.946], [6.594, 1.3, 9.007], [6.242, 6.45, 7.586], [3.691, 2.973, 10.18], [8.523, 5.543, 8.566], [10.241, 10.004, 11.07], [10.264, 0.127, 6.387], [8.055, 1.572, 9.644], [7.846, 3.255, 14.385], [2.22, 4.067, 13.171], [7.1, 5.152, 12.056], [6.775, 8.98, 13.174], [9.132, 2.937, 6.05], [0.816, 5.0, 5.974], [6.099, 10.469, 8.197], [1.992, 7.671, 10.122], [6.217, 2.586, 6.321], [9.75, 4.507, 8.439], [5.39, 7.011, 12.311], [9.269, 3.171, 7.654], [0.504, 5.069, 7.572], [4.152, 6.164, 6.262], [0.719, 6.55, 5.41], [4.012, 9.154, 10.707], [3.755, 4.588, 6.493], [5.846, 6.621, 17.66], [2.544, 9.824, 8.568], [3.454, 4.271, 8.057], [0.993, 9.631, 11.948], [7.463, 6.754, 8.579], [3.474, 1.308, 12.083], [8.938, 2.811, 11.865], [3.888, 0.28, 6.573], [4.923, 3.544, 5.994], [3.167, 8.596, 9.476], [9.679, 10.195, 7.849], [0.451, 7.549, 20.299], [1.821, 2.424, 22.118], [9.596, 2.416, 22.312], [3.226, 7.666, 22.608], [1.854, 0.668, 24.069], [7.105, 0.668, 24.069], [4.548, 5.973, 16.051], [1.163, 8.631, 15.862], [9.589, 5.913, 22.317], [7.099, 4.167, 24.084], [4.374, 2.522, 14.465], [2.376, 0.178, 14.204], [3.341, 5.837, 18.553], [5.427, 9.402, 18.529], [8.472, 4.163, 22.608], [1.85, 4.165, 24.078], [-0.585, 0.661, 24.128], [8.362, 5.932, 18.456], [1.813, 5.91, 22.121], [8.204, 9.424, 18.616], [7.063, 5.911, 22.122], [6.963, 5.902, 19.945], [7.072, 2.427, 22.122], [9.596, 9.411, 22.309], [5.731, 0.959, 19.877], [2.997, 7.673, 20.439], [0.563, 2.416, 23.7], [7.102, 7.664, 24.073], [0.538, 4.267, 19.832], [4.661, 7.671, 24.138], [4.264, 7.75, 18.768], [9.527, 0.594, 18.733], [0.735, 6.46, 18.016], [8.198, 4.206, 20.49], [3.226, 4.167, 22.608], [5.814, 2.419, 23.705], [4.342, 9.415, 22.316], [8.95, 7.804, 16.722], [9.723, 0.348, 16.617], [2.145, 2.605, 15.729], [8.221, 7.643, 20.44], [4.557, 4.093, 16.915], [0.448, 0.711, 20.242], [-0.589, 7.664, 24.133], [2.386, 2.134, 13.701], [4.665, 0.667, 24.13], [8.477, 7.662, 22.605], [4.658, 4.167, 24.137], [6.84, 9.438, 20.0], [3.231, 0.669, 22.604], [1.85, 7.664, 24.075], [5.809, 5.916, 23.708], [4.347, 2.42, 22.315], [7.037, 2.477, 20.043], [4.339, 5.919, 22.322], [1.524, 9.387, 20.056], [1.82, 9.414, 22.12], [1.708, 5.936, 19.933], [9.522, 7.718, 18.786], [3.526, 7.664, 16.704], [0.562, 9.411, 23.7], [5.73, 7.514, 20.178], [7.072, 9.414, 22.121], [1.636, 2.432, 19.936], [-0.592, 4.163, 24.134], [8.482, 0.663, 22.603], [5.812, 9.416, 23.702], [2.947, 0.641, 20.453], [0.198, 9.364, 18.538], [0.558, 5.911, 23.704], [4.118, 0.677, 16.727], [4.126, 0.498, 18.746], [8.929, 1.954, 13.485], [5.908, 3.75, 13.655], [2.98, 4.161, 20.478], [2.427, 5.872, 15.278], [9.2, 8.813, 14.189], [2.975, 9.697, 12.355], [4.108, 4.136, 18.834], [2.389, 6.572, 12.566], [3.272, 2.444, 18.581], [8.204, 0.668, 20.486], [7.36, 5.25, 15.777], [3.172, 9.545, 15.654], [7.9, 0.633, 14.078], [9.464, 4.081, 18.457], [3.89, 2.476, 16.234], [5.8, 4.152, 19.591], [7.357, 6.921, 16.508], [8.23, 2.315, 18.474], [9.197, 5.003, 12.031], [9.881, 9.192, 15.788], [8.857, 10.129, 11.935], [0.384, 2.226, 18.258], [9.593, 3.911, 16.349], [2.89, 9.381, 18.546], [5.673, 2.872, 11.937], [5.964, 7.299, 15.102], [1.615, 7.014, 16.518], [0.216, 2.101, 16.101], [0.19, 2.034, 13.997], [4.42, 5.312, 14.098]]}, "run_times": ["melt and quench of 2 cells with the learned potential PET-MAD, 64 runs (174 atoms): 2,272 to 5,808 s each on 4 vCPUs (AMD EPYC, Intel Xeon).", "r²SCAN relaxation, 127 runs (174 atoms): 98 to 1,355 s each on 16 vCPUs (AMD EPYC, Intel Xeon).", "HSE06 single point, 4 runs (174 atoms): 565 to 763 s each on 16 vCPUs (AMD EPYC)."]}